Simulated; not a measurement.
{"material": "amorphous BNbO₄ on Ge", "family": "amorphous insulators on silicon, germanium and other cubic channels", "design": {"channel": "Ge", "host": "B", "guest": "Nb", "share": 0.5, "nitrogen": 0}, "what": "one periodic stack of amorphous BNbO₄ and Ge(001), with two interfaces", "formula": "Nb23B23Ge88O108", "method": "A stack is periodic, with two abrupt interfaces on Ge(001), and has no native oxide, interlayer, hydrogen or fixed charge. The insulator has just enough extra anions to take the electrons of the faces' cut bonds. The insulator was melted and quenched between the faces by the learned potential PET-MAD, with every mass set to 25 u, under restraints that keep the channel whole, its back bonds free of anions, the anions apart and the film unpolarised. Then r²SCAN relaxed it for up to about eight steps at one k-point, with the channel's inner planes held, and lined up the two sides by the potentials at their atoms. The insulator's edges are medians over 6 cells of the glass alone, which PET-MAD quenched and r²SCAN relaxed. They are from PBE0 with 1/ε∞ of exact exchange, in one snapshot of PET-MAD's zero-point and 300 K vibrations. The channel's edges are HSE06's at r²SCAN's lattice, with the valence edge raised as spin–orbit coupling raises r²SCAN's. The code is our DFT code, but for the channel's lattice and spin–orbit shift and the glass's ε∞, which are VASP's.", "check_against_measurements": {"summary": "This method failed its check, against internal photoemission from one group on 12 channels and photoemission from seven groups on silicon. Between channels, a change in the insulator's conduction edge over the channel's valence edge was 0.68 eV off (root mean square), where 0.5 was allowed and predicting no change gives 0.70. A change of insulator was 0.69 eV off for electrons, against 0.64, and 0.87 for holes, against 0.92. Without silica, both were about twice as far off as predicting no change. Against internal photoemission, the conduction edges of insulators other than silica lay 0.5 eV too low on silicon, on average, and 0.5 eV too high on germanium. Barriers for holes were 0.7 eV too high on average, and Al₂O₃'s and HfO₂'s on silicon 0.9 to 2.3 eV too high. Nine of the alloy channels weren't compared, SiGe among them. The channel's gap, which the barrier for electrons subtracts, is unchecked, as are the density, the permittivity and the bonds.", "properties": {}}, "caveats": ["The potential feels no long-range field, and it sets where the ions near the interface end up, and so the interface's dipole. Melting eight pairs again in r²SCAN moved their mean barriers by up to 0.7 eV, and the standard errors leave that out.", "A stack has a gap if r²SCAN gives it over 0.3 eV at its one k-point. The others are averaged in, and the mean is unsound if they are the majority.", "By our own rule, a cell is partly crystallised if its cations' strongest Bragg peak is over half a perfect crystal's. Glassy ones have 0.15 to 0.4 of it, and some lie between.", "The hybrid's gaps of these glasses can miss those of real films by about 2 eV either way. Silica's is 9.9 eV against a measured 8.9 (Afanas'ev and Stesmans, 2000)."], "this_stack": {"electron_barrier_ev": 1.108, "hole_barrier_ev": 4.292, "r2scan_gap_at_one_k_point_ev": 0.728}, "mean_of_all_stacks": {"electron_barrier_ev": 1.481, "hole_barrier_ev": 3.916, "percent_with_a_gap": 90.0}, "partly_crystallised": false, "strongest_bragg_peak_of_the_cations": 0.205, "mean_atom_of_the_channel_faces": {"bonds_to_insulator_anions": 2.125, "bonds_to_insulator_cations": 0.0, "bonds_along_the_face": 0.0, "share_with_under_four_bonds": 0.0}, "largest_force_left_ev_angstrom": 0.071, "quench_ps": 14.1, "structure_from_learned_potential": {"lattice_angstrom": [[11.361, 0.0, 0.0], [0.0, 11.361, 0.0], [0.0, 0.0, 36.659]], "sites_fractional": [["Ge", 0.0147, 0.0164, 0.3895], ["Ge", 0.2356, 0.2137, 0.3875], ["Ge", 0.0187, 0.5223, 0.3847], ["Ge", 0.228, 0.7448, 0.386], ["Ge", 0.5249, 0.0124, 0.3866], ["Ge", 0.7192, 0.234, 0.3996], ["Ge", 0.5146, 0.5245, 0.3891], ["Ge", 0.7258, 0.7227, 0.3817], ["Ge", 0.1293, 0.3686, 0.3512], ["Ge", 0.3802, 0.118, 0.3476], ["Ge", 0.1212, 0.8832, 0.3477], ["Ge", 0.375, 0.6304, 0.3499], ["Ge", 0.6267, 0.374, 0.3523], ["Ge", 0.867, 0.1335, 0.3534], ["Ge", 0.6248, 0.8732, 0.3465], ["Ge", 0.8726, 0.6188, 0.3457], ["Ge", 0.998, 0.2485, 0.3121], ["Ge", 0.2518, 0.999, 0.3093], ["Ge", 0.9984, 0.752, 0.31], ["Ge", 0.2514, 0.4989, 0.312], ["Ge", 0.5009, 0.2529, 0.3112], ["Ge", 0.7548, 0.0027, 0.3113], ["Ge", 0.4972, 0.7505, 0.3097], ["Ge", 0.7468, 0.4931, 0.3098], ["Ge", 0.125, 0.125, 0.2712], ["Ge", 0.375, 0.375, 0.2712], ["Ge", 0.125, 0.625, 0.2712], ["Ge", 0.375, 0.875, 0.2712], ["Ge", 0.625, 0.125, 0.2712], ["Ge", 0.875, 0.375, 0.2712], ["Ge", 0.625, 0.625, 0.2712], ["Ge", 0.875, 0.875, 0.2712], ["Ge", 0.0, 0.0, 0.2324], ["Ge", 0.25, 0.25, 0.2324], ["Ge", 0.0, 0.5, 0.2324], ["Ge", 0.25, 0.75, 0.2324], ["Ge", 0.5, 0.0, 0.2324], ["Ge", 0.75, 0.25, 0.2324], ["Ge", 0.5, 0.5, 0.2324], ["Ge", 0.75, 0.75, 0.2324], ["Ge", 0.125, 0.375, 0.1937], ["Ge", 0.375, 0.125, 0.1937], ["Ge", 0.125, 0.875, 0.1937], ["Ge", 0.375, 0.625, 0.1937], ["Ge", 0.625, 0.375, 0.1937], ["Ge", 0.875, 0.125, 0.1937], ["Ge", 0.625, 0.875, 0.1937], ["Ge", 0.875, 0.625, 0.1937], ["Ge", 0.0, 0.25, 0.155], ["Ge", 0.25, 0.0, 0.155], ["Ge", 0.0, 0.75, 0.155], ["Ge", 0.25, 0.5, 0.155], ["Ge", 0.5, 0.25, 0.155], ["Ge", 0.75, 0.0, 0.155], ["Ge", 0.5, 0.75, 0.155], ["Ge", 0.75, 0.5, 0.155], ["Ge", 0.125, 0.125, 0.1162], ["Ge", 0.375, 0.375, 0.1162], ["Ge", 0.125, 0.625, 0.1162], ["Ge", 0.375, 0.875, 0.1162], ["Ge", 0.625, 0.125, 0.1162], ["Ge", 0.875, 0.375, 0.1162], ["Ge", 0.625, 0.625, 0.1162], ["Ge", 0.875, 0.875, 0.1162], ["Ge", 0.0032, 0.9973, 0.0775], ["Ge", 0.2527, 0.2521, 0.078], ["Ge", 0.0041, 0.4958, 0.0765], ["Ge", 0.2614, 0.7453, 0.0771], ["Ge", 0.5015, 0.0006, 0.0746], ["Ge", 0.758, 0.242, 0.0772], ["Ge", 0.5048, 0.495, 0.0764], ["Ge", 0.7441, 0.7587, 0.0769], ["Ge", 0.1396, 0.3769, 0.0365], ["Ge", 0.3904, 0.1483, 0.0392], ["Ge", 0.1389, 0.8794, 0.0415], ["Ge", 0.3994, 0.6334, 0.0363], ["Ge", 0.6315, 0.3624, 0.0396], ["Ge", 0.8873, 0.1235, 0.0372], ["Ge", 0.6276, 0.8778, 0.0322], ["Ge", 0.8771, 0.6343, 0.0434], ["Ge", 0.037, 0.2282, 0.9994], ["Ge", 0.247, 0.0302, 0.007], ["Ge", 0.0311, 0.7298, 0.0084], ["Ge", 0.2549, 0.5252, 0.9986], ["Ge", 0.5022, 0.2777, 0.9891], ["Ge", 0.771, 0.9994, 0.9946], ["Ge", 0.5562, 0.7164, 0.9859], ["Ge", 0.7597, 0.5005, 0.0074], ["Nb", 0.3848, 0.3477, 0.8724], ["B", 0.0175, 0.2127, 0.8495], ["O", 0.1311, 0.9384, 0.488], ["O", 0.1418, 0.1222, 0.9838], ["O", 0.8697, 0.4323, 0.9808], ["O", 0.4084, 0.4746, 0.9054], ["O", 0.7564, 0.764, 0.4895], ["Nb", 0.3242, 0.6554, 0.9158], ["O", 0.1074, 0.5752, 0.5282], ["O", 0.1234, 0.6335, 0.3936], ["O", 0.65, 0.0929, 0.4024], ["O", 0.4528, 0.7518, 0.7972], ["Nb", 0.4682, 0.2651, 0.4536], ["O", 0.2238, 0.0024, 0.907], ["O", 0.7698, 0.6565, 0.6115], ["B", 0.7489, 0.2217, 0.8645], ["B", 0.9009, 0.3518, 0.8851], ["O", 0.0056, 0.3698, 0.7028], ["O", 0.0874, 0.1174, 0.8528], ["Nb", 0.4821, 0.5702, 0.6333], ["Nb", 0.2635, 0.8368, 0.4805], ["B", 0.5838, 0.7728, 0.5828], ["O", 0.6217, 0.3459, 0.9538], ["O", 0.5039, 0.6504, 0.6781], ["O", 0.6197, 0.6317, 0.4039], ["B", 0.823, 0.7895, 0.6766], ["B", 0.0255, 0.9917, 0.4902], ["O", 0.6789, 0.8339, 0.597], ["O", 0.2418, 0.5668, 0.9515], ["O", 0.3437, 0.2068, 0.8948], ["O", 0.4475, 0.8072, 0.7349], ["B", 0.983, 0.8097, 0.889], ["B", 0.7616, 0.7757, 0.6168], ["B", 0.1719, 0.6665, 0.5438], ["O", 0.1285, 0.6119, 0.0134], ["O", 0.9001, 0.5126, 0.5069], ["O", 0.0576, 0.3589, 0.4773], ["O", 0.4091, 0.7222, 0.4789], ["Nb", 0.829, 0.913, 0.7416], ["O", 0.6104, 0.615, 0.75], ["B", 0.9057, 0.3479, 0.6837], ["O", 0.8665, 0.4249, 0.6573], ["O", 0.4462, 0.9669, 0.4249], ["O", 0.0081, 0.7025, 0.4682], ["O", 0.2399, 0.6091, 0.8719], ["B", 0.9127, 0.373, 0.9515], ["O", 0.3715, 0.5415, 0.5305], ["Nb", 0.9391, 0.2485, 0.4738], ["O", 0.4532, 0.4858, 0.5873], ["O", 0.3687, 0.956, 0.4853], ["O", 0.8874, 0.9321, 0.8436], ["O", 0.9046, 0.8464, 0.9156], ["O", 0.722, 0.177, 0.8319], ["O", 0.0089, 0.7476, 0.9607], ["Nb", 0.7821, 0.4943, 0.6185], ["B", 0.2207, 0.4831, 0.6604], ["O", 0.6392, 0.5121, 0.8965], ["O", 0.6518, 0.5788, 0.9775], ["O", 0.9377, 0.5173, 0.5885], ["Nb", 0.5891, 0.7228, 0.718], ["O", 0.5677, 0.9092, 0.4755], ["O", 0.439, 0.3685, 0.4907], ["O", 0.9009, 0.8302, 0.7034], ["O", 0.2216, 0.7559, 0.5254], ["B", 0.1861, 0.8911, 0.9056], ["O", 0.9859, 0.2793, 0.9562], ["O", 0.9713, 0.9323, 0.4279], ["O", 0.0902, 0.8606, 0.8853], ["O", 0.6191, 0.7962, 0.946], ["O", 0.8455, 0.2733, 0.5141], ["O", 0.6893, 0.9818, 0.9043], ["O", 0.4697, 0.1673, 0.9554], ["O", 0.0951, 0.4723, 0.7519], ["O", 0.7779, 0.5929, 0.8336], ["O", 0.2398, 0.8009, 0.4311], ["Nb", 0.5503, 0.4823, 0.9402], ["B", 0.8115, 0.1721, 0.7166], ["Nb", 0.6509, 0.4897, 0.844], ["O", 0.0037, 0.2996, 0.8752], ["Nb", 0.998, 0.0129, 0.819], ["O", 0.7505, 0.1811, 0.899], ["O", 0.8419, 0.2426, 0.4324], ["O", 0.4672, 0.9712, 0.8999], ["O", 0.6112, 0.3034, 0.4312], ["B", 0.7272, 0.0811, 0.9198], ["O", 0.6784, 0.7989, 0.8572], ["O", 0.7329, 0.7196, 0.6864], ["O", 0.948, 0.2023, 0.8184], ["O", 0.333, 0.9792, 0.9696], ["O", 0.8437, 0.2468, 0.6892], ["O", 0.4586, 0.6357, 0.9534], ["O", 0.3565, 0.5649, 0.7963], ["Nb", 0.417, 0.5471, 0.4808], ["Nb", 0.2149, 0.5605, 0.824], ["O", 0.5647, 0.7772, 0.5458], ["O", 0.4951, 0.1143, 0.4704], ["O", 0.4582, 0.7372, 0.8914], ["O", 0.1338, 0.4665, 0.6346], ["O", 0.8468, 0.7938, 0.7853], ["O", 0.2469, 0.7987, 0.9222], ["O", 0.5756, 0.5895, 0.4877], ["B", 0.45, 0.6365, 0.8053], ["O", 0.6857, 0.3954, 0.8013], ["B", 0.3961, 0.8051, 0.7675], ["O", 0.7509, 0.4042, 0.5769], ["O", 0.5341, 0.5882, 0.828], ["O", 0.3304, 0.2535, 0.4243], ["Nb", 0.5929, 0.7608, 0.4957], ["O", 0.8851, 0.4101, 0.9167], ["O", 0.1201, 0.9126, 0.8054], ["O", 0.2229, 0.5486, 0.4659], ["O", 0.4405, 0.4876, 0.43], ["O", 0.0657, 0.4925, 0.8142], ["O", 0.123, 0.1213, 0.4066], ["O", 0.801, 0.7779, 0.4195], ["O", 0.9178, 0.3968, 0.78], ["O", 0.6253, 0.4851, 0.6382], ["O", 0.7756, 0.218, 0.7502], ["O", 0.019, 0.1115, 0.4842], ["B", 0.3662, 0.48, 0.5627], ["O", 0.8017, 0.3403, 0.8613], ["Nb", 0.8023, 0.2831, 0.7953], ["Nb", 0.1164, 0.4881, 0.5836], ["O", 0.5332, 0.3482, 0.8535], ["O", 0.5117, 0.7094, 0.6049], ["Nb", 0.8948, 0.8149, 0.4603], ["O", 0.6763, 0.8714, 0.7403], ["O", 0.9239, 0.932, 0.4978], ["O", 0.7449, 0.0934, 0.9568], ["O", 0.0404, 0.3567, 0.5565], ["Nb", 0.5856, 0.8458, 0.8987], ["B", 0.0228, 0.4519, 0.7813], ["O", 0.3321, 0.5129, 0.6505], ["B", 0.1984, 0.827, 0.7952], ["Nb", 0.8898, 0.4126, 0.5444], ["O", 0.9752, 0.5005, 0.43], ["O", 0.8354, 0.8286, 0.6414], ["Nb", 0.371, 0.0664, 0.9264], ["O", 0.4253, 0.4099, 0.9763], ["O", 0.1919, 0.4715, 0.6966], ["O", 0.8702, 0.8868, 0.9796], ["O", 0.179, 0.7145, 0.807], ["O", 0.8088, 0.0551, 0.7123], ["O", 0.1767, 0.649, 0.5811], ["O", 0.2628, 0.4215, 0.5707], ["B", 0.0946, 0.4387, 0.7158], ["Nb", 0.8201, 0.7569, 0.8335], ["O", 0.9506, 0.7241, 0.8646], ["B", 0.473, 0.988, 0.4631], ["O", 0.289, 0.8581, 0.7733], ["Nb", 0.0665, 0.5355, 0.4743], ["B", 0.9255, 0.8294, 0.9517], ["O", 0.9228, 0.0182, 0.7735], ["O", 0.2723, 0.3959, 0.84]]}, "structure_after_r2scan": {"lattice_angstrom": [[11.361, 0.0, 0.0], [0.0, 11.361, 0.0], [0.0, 0.0, 36.659]], "sites_fractional": [["Ge", 0.0118, 0.0136, 0.3879], ["Ge", 0.2297, 0.2117, 0.3863], ["Ge", 0.0159, 0.5195, 0.3825], ["Ge", 0.2249, 0.7402, 0.3843], ["Ge", 0.5194, 0.0081, 0.3853], ["Ge", 0.7152, 0.2267, 0.3969], ["Ge", 0.5114, 0.5228, 0.3876], ["Ge", 0.7213, 0.7192, 0.3799], ["Ge", 0.1259, 0.3665, 0.3504], ["Ge", 0.3768, 0.1179, 0.3475], ["Ge", 0.1206, 0.8815, 0.3474], ["Ge", 0.3729, 0.6286, 0.3493], ["Ge", 0.6236, 0.3719, 0.3526], ["Ge", 0.8648, 0.1304, 0.3531], ["Ge", 0.6213, 0.871, 0.3459], ["Ge", 0.87, 0.6175, 0.345], ["Ge", 0.9956, 0.2455, 0.3113], ["Ge", 0.2507, 0.9977, 0.3087], ["Ge", 0.9976, 0.7507, 0.3094], ["Ge", 0.2492, 0.4973, 0.3111], ["Ge", 0.499, 0.2518, 0.3106], ["Ge", 0.7531, 0.001, 0.3106], ["Ge", 0.4955, 0.748, 0.3087], ["Ge", 0.7441, 0.491, 0.3092], ["Ge", 0.125, 0.125, 0.2712], ["Ge", 0.375, 0.375, 0.2712], ["Ge", 0.125, 0.625, 0.2712], ["Ge", 0.375, 0.875, 0.2712], ["Ge", 0.625, 0.125, 0.2712], ["Ge", 0.875, 0.375, 0.2712], ["Ge", 0.625, 0.625, 0.2712], ["Ge", 0.875, 0.875, 0.2712], ["Ge", 0.0, 0.0, 0.2324], ["Ge", 0.25, 0.25, 0.2324], ["Ge", 0.0, 0.5, 0.2324], ["Ge", 0.25, 0.75, 0.2324], ["Ge", 0.5, 0.0, 0.2324], ["Ge", 0.75, 0.25, 0.2324], ["Ge", 0.5, 0.5, 0.2324], ["Ge", 0.75, 0.75, 0.2324], ["Ge", 0.125, 0.375, 0.1937], ["Ge", 0.375, 0.125, 0.1937], ["Ge", 0.125, 0.875, 0.1937], ["Ge", 0.375, 0.625, 0.1937], ["Ge", 0.625, 0.375, 0.1937], ["Ge", 0.875, 0.125, 0.1937], ["Ge", 0.625, 0.875, 0.1937], ["Ge", 0.875, 0.625, 0.1937], ["Ge", 0.0, 0.25, 0.155], ["Ge", 0.25, 0.0, 0.155], ["Ge", 0.0, 0.75, 0.155], ["Ge", 0.25, 0.5, 0.155], ["Ge", 0.5, 0.25, 0.155], ["Ge", 0.75, 0.0, 0.155], ["Ge", 0.5, 0.75, 0.155], ["Ge", 0.75, 0.5, 0.155], ["Ge", 0.125, 0.125, 0.1162], ["Ge", 0.375, 0.375, 0.1162], ["Ge", 0.125, 0.625, 0.1162], ["Ge", 0.375, 0.875, 0.1162], ["Ge", 0.625, 0.125, 0.1162], ["Ge", 0.875, 0.375, 0.1162], ["Ge", 0.625, 0.625, 0.1162], ["Ge", 0.875, 0.875, 0.1162], ["Ge", 0.999, 0.0011, 0.0782], ["Ge", 0.2452, 0.2577, 0.079], ["Ge", 0.9992, 0.4994, 0.0771], ["Ge", 0.2574, 0.7484, 0.0767], ["Ge", 0.4994, 0.0012, 0.0753], ["Ge", 0.7547, 0.244, 0.0772], ["Ge", 0.5037, 0.4939, 0.0763], ["Ge", 0.7393, 0.7626, 0.0778], ["Ge", 0.1272, 0.3767, 0.0367], ["Ge", 0.3725, 0.1404, 0.0416], ["Ge", 0.1278, 0.88, 0.0412], ["Ge", 0.3919, 0.6287, 0.0366], ["Ge", 0.626, 0.3579, 0.0376], ["Ge", 0.8805, 0.1234, 0.037], ["Ge", 0.6219, 0.8794, 0.0317], ["Ge", 0.8662, 0.6342, 0.0443], ["Ge", 0.0257, 0.2301, 0.9997], ["Ge", 0.2311, 0.0306, 0.007], ["Ge", 0.017, 0.7314, 0.0095], ["Ge", 0.2386, 0.5283, 0.0015], ["Ge", 0.4769, 0.2622, 0.9955], ["Ge", 0.7656, 0.9994, 0.995], ["Ge", 0.5391, 0.7165, 0.9886], ["Ge", 0.7507, 0.5025, 0.0077], ["Nb", 0.3656, 0.3524, 0.8737], ["B", 0.9918, 0.2142, 0.8502], ["O", 0.1207, 0.9259, 0.4872], ["O", 0.1332, 0.1279, 0.983], ["O", 0.869, 0.4475, 0.9813], ["O", 0.3909, 0.4746, 0.9071], ["O", 0.7474, 0.7618, 0.4877], ["Nb", 0.31, 0.6537, 0.9189], ["O", 0.0945, 0.5667, 0.5276], ["O", 0.1224, 0.6278, 0.3918], ["O", 0.6482, 0.0844, 0.4001], ["O", 0.431, 0.7573, 0.7964], ["Nb", 0.4605, 0.2579, 0.4525], ["O", 0.2158, 0.998, 0.9069], ["O", 0.7566, 0.6556, 0.6091], ["B", 0.7286, 0.2243, 0.865], ["B", 0.878, 0.355, 0.8863], ["O", 0.981, 0.3647, 0.7021], ["O", 0.0556, 0.1148, 0.8544], ["Nb", 0.4626, 0.5589, 0.6309], ["Nb", 0.2548, 0.827, 0.4794], ["B", 0.5629, 0.765, 0.5829], ["O", 0.638, 0.3645, 0.9515], ["O", 0.4746, 0.6488, 0.6749], ["O", 0.6158, 0.6296, 0.4028], ["B", 0.793, 0.7858, 0.6793], ["B", 0.0178, 0.9843, 0.4896], ["O", 0.6479, 0.8281, 0.6019], ["O", 0.2262, 0.563, 0.9537], ["O", 0.3267, 0.2123, 0.8972], ["O", 0.4141, 0.8037, 0.7335], ["B", 0.9741, 0.8081, 0.8889], ["B", 0.7376, 0.7711, 0.6186], ["B", 0.1636, 0.6558, 0.5429], ["O", 0.1226, 0.6219, 0.0165], ["O", 0.8854, 0.508, 0.5066], ["O", 0.0448, 0.3539, 0.4769], ["O", 0.4022, 0.7157, 0.4788], ["Nb", 0.7891, 0.9155, 0.7437], ["O", 0.5659, 0.6061, 0.7477], ["B", 0.8821, 0.3417, 0.6828], ["O", 0.8429, 0.4176, 0.6562], ["O", 0.441, 0.9601, 0.4236], ["O", 0.9997, 0.6966, 0.4673], ["O", 0.224, 0.6142, 0.8737], ["B", 0.9016, 0.3799, 0.9523], ["O", 0.3596, 0.532, 0.5294], ["Nb", 0.9317, 0.2389, 0.4728], ["O", 0.4375, 0.4689, 0.5861], ["O", 0.3575, 0.9481, 0.4835], ["O", 0.8668, 0.9311, 0.8456], ["O", 0.8984, 0.8459, 0.916], ["O", 0.7039, 0.1805, 0.832], ["O", 0.9977, 0.7425, 0.9614], ["Nb", 0.7694, 0.4926, 0.6162], ["B", 0.204, 0.4668, 0.6589], ["O", 0.6147, 0.5228, 0.8956], ["O", 0.6387, 0.5837, 0.9794], ["O", 0.9229, 0.5076, 0.5882], ["Nb", 0.5532, 0.7163, 0.7161], ["O", 0.5569, 0.9036, 0.4757], ["O", 0.4368, 0.3648, 0.4894], ["O", 0.8659, 0.8309, 0.7068], ["O", 0.2138, 0.7444, 0.5246], ["B", 0.1763, 0.8871, 0.9065], ["O", 0.9719, 0.2839, 0.957], ["O", 0.9674, 0.9283, 0.4266], ["O", 0.083, 0.8545, 0.8851], ["O", 0.5985, 0.7997, 0.9484], ["O", 0.8348, 0.2653, 0.5127], ["O", 0.6797, 0.9785, 0.906], ["O", 0.4651, 0.1676, 0.9566], ["O", 0.0744, 0.4682, 0.7501], ["O", 0.7624, 0.5912, 0.8347], ["O", 0.2364, 0.7938, 0.43], ["Nb", 0.5397, 0.4786, 0.9436], ["B", 0.7797, 0.1726, 0.7165], ["Nb", 0.6291, 0.4951, 0.8458], ["O", 0.9795, 0.3014, 0.8757], ["Nb", 0.9676, 0.0158, 0.8189], ["O", 0.732, 0.18, 0.899], ["O", 0.8339, 0.2365, 0.4322], ["O", 0.4568, 0.9788, 0.9007], ["O", 0.5996, 0.293, 0.4286], ["B", 0.7158, 0.0799, 0.9206], ["O", 0.6618, 0.7961, 0.86], ["O", 0.7045, 0.7119, 0.6881], ["O", 0.9272, 0.2074, 0.8181], ["O", 0.3214, 0.9833, 0.97], ["O", 0.8212, 0.2396, 0.6885], ["O", 0.4405, 0.638, 0.9559], ["O", 0.334, 0.5716, 0.7979], ["Nb", 0.4127, 0.5403, 0.4797], ["Nb", 0.1947, 0.5678, 0.826], ["O", 0.5602, 0.7725, 0.5457], ["O", 0.4847, 0.1074, 0.4695], ["O", 0.4406, 0.7419, 0.8938], ["O", 0.119, 0.4516, 0.6325], ["O", 0.8138, 0.7985, 0.7871], ["O", 0.2309, 0.7964, 0.9258], ["O", 0.5698, 0.5844, 0.4878], ["B", 0.4298, 0.6426, 0.8056], ["O", 0.6659, 0.3977, 0.8016], ["B", 0.3687, 0.8065, 0.7671], ["O", 0.7314, 0.4058, 0.5747], ["O", 0.5155, 0.5953, 0.8275], ["O", 0.3222, 0.2516, 0.424], ["Nb", 0.5858, 0.7564, 0.4953], ["O", 0.867, 0.414, 0.9178], ["O", 0.0877, 0.9171, 0.8022], ["O", 0.2124, 0.5444, 0.4651], ["O", 0.4344, 0.4898, 0.4289], ["O", 0.0488, 0.4969, 0.8127], ["O", 0.116, 0.1214, 0.4056], ["O", 0.7979, 0.7714, 0.4181], ["O", 0.8983, 0.3994, 0.78], ["O", 0.6099, 0.4864, 0.6365], ["O", 0.7463, 0.2267, 0.749], ["O", 0.0154, 0.1047, 0.4845], ["B", 0.352, 0.4667, 0.5606], ["O", 0.7774, 0.3444, 0.863], ["Nb", 0.7798, 0.288, 0.7945], ["Nb", 0.1041, 0.4761, 0.5814], ["O", 0.5136, 0.3536, 0.8538], ["O", 0.4849, 0.6968, 0.6015], ["Nb", 0.8887, 0.8124, 0.4585], ["O", 0.6402, 0.8653, 0.7407], ["O", 0.9135, 0.928, 0.4967], ["O", 0.7404, 0.0944, 0.957], ["O", 0.0237, 0.3495, 0.5545], ["Nb", 0.5685, 0.8476, 0.9012], ["B", 0.0046, 0.4532, 0.7804], ["O", 0.3167, 0.4939, 0.6497], ["B", 0.1705, 0.832, 0.7953], ["Nb", 0.8721, 0.4047, 0.5426], ["O", 0.9727, 0.4956, 0.4281], ["O", 0.8093, 0.8226, 0.6442], ["Nb", 0.3581, 0.0711, 0.9272], ["O", 0.4234, 0.3992, 0.9766], ["O", 0.1724, 0.4558, 0.695], ["O", 0.8627, 0.8852, 0.98], ["O", 0.1541, 0.7216, 0.8091], ["O", 0.765, 0.0554, 0.7138], ["O", 0.1692, 0.6351, 0.5803], ["O", 0.2481, 0.4071, 0.5677], ["B", 0.0733, 0.4302, 0.7144], ["Nb", 0.8, 0.7555, 0.8353], ["O", 0.9363, 0.7251, 0.8642], ["B", 0.463, 0.9814, 0.4619], ["O", 0.2632, 0.8617, 0.7739], ["Nb", 0.0567, 0.5306, 0.4728], ["B", 0.9173, 0.827, 0.9521], ["O", 0.8769, 0.0252, 0.776], ["O", 0.2514, 0.4029, 0.8423]]}, "definitions": "The barrier for holes is the channel's valence edge less the insulator's, and that for electrons is the insulator's conduction edge less the channel's. By our own rule, the glass's valence edge passes over one filled level for every 20 anions, which in oxides usually puts it 0.2 to 0.7 eV under the highest, and with nitrogen can put it further. Its conduction edge passes over up to as many empty levels that are spread over fewer than ten atoms.", "run_times": ["r²SCAN and HSE06 on the channel's crystal in our DFT code (8 atoms): 44 s on 16 vCPUs (Intel Xeon).", "melt, quench and vibrations of the glass with PET-MAD, 6 runs (108 atoms): 1,906 to 2,306 s each on 4 vCPUs (AMD EPYC).", "r²SCAN relaxation of the glass in our DFT code, 6 runs (108 atoms): 277 to 721 s each on 16 vCPUs (AMD EPYC, Intel Xeon).", "levels of the glass in our DFT code, once with HSE06 and twice with dielectric-dependent PBE0, 6 runs (108 atoms): 418 to 646 s each on 16 vCPUs (AMD EPYC, Intel Xeon).", "melt and quench of the insulator on the channel with PET-MAD, 10 runs (242 atoms): 735 to 2,216 s each on 16 vCPUs (AMD EPYC, Intel Xeon).", "r²SCAN relaxation of the stack in our DFT code, 10 runs (242 atoms): 326 to 765 s each on 16 vCPUs (Intel Xeon)."]}